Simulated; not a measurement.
{"formula": "Rb3Ca2H7", "space_group": "I4/mmm", "property": "relaxed structure and formation energy", "method": {"name": "r²SCAN", "program": "dft", "known_error": "On compounds other than oxides and halides in our tests, it missed measured formation enthalpies by 0.06 eV per atom and volumes by 1.6% on average. Its competing phases and elements may have used any of our builds. Put on one zero, their energies agreed within 0.13 meV per atom in nine of ten, but about one magnetic run in fifty ended in another state."}, "notes": ["A learned potential took the relaxation's first steps, and DFT finished it. No distortion of lower symmetry was looked for, except any that an order of spins or orbitals brings, so the crystal may be unstable against one.", "The hull is built from a list of measured and predicted phases of these elements, in the same method. Most of those were relaxed by a learned potential and then loosely by DFT, which in a few left the potential's cell as it was.", "The formation energy leaves out zero-point energy, which matters with so much hydrogen.", "A label such as Rb1 counts that element's sites, in the structure's order.", "The formation energy is relative to bcc Rb, fcc Ca and H₂ molecules.", "Our list of phases has no other structure of this formula, so none was compared.", "The gap in r²SCAN is typically 20 to 30% too narrow, by our tests."], "values": {"formation_energy_eV_per_atom": -0.459, "energy_above_hull_meV_per_atom": 6, "cohesive_energy_eV_per_atom": 2.36, "band_gap_eV": 3.7, "gap_is_direct": true, "least_direct_gap_eV": 3.7, "density_g_per_cm3": 2.37, "volume_Å3_per_atom": 20.05, "magnetic_order": "none", "dimensions_of_bonding": 3, "is_polar": false, "nearest_neighbours_Å": {"Ca–H": 2.25, "Rb–H": 2.9}, "neighbours": {"Rb1": "12 H (4 at 3.18 and 8 at 3.19 Å) [RbH₁₂ cuboctahedron]", "Rb2": "9 H (1 at 2.90, 4 at 3.13 and 4 at 3.18 Å)", "Ca": "6 H (4 at 2.25, 1 at 2.27 and 1 at 2.29 Å) [CaH₆ octahedron]", "H1": "2 Ca at 2.27 Å (180° apart) and 4 Rb at 3.18 Å", "H2": "1 Ca at 2.29 Å and 5 Rb (1 at 2.90 and 4 at 3.18 Å)", "H3": "2 Ca at 2.25 Å (179° apart) and 4 Rb (2 at 3.13 and 2 at 3.19 Å)"}, "shortest_distances_of_other_pairs_Å": {"Rb–Ca": 3.84}, "lowest_mixture_of_other_formulas": [{"formula": "CaH2", "space_group": "Pnma", "share_of_atoms": 0.5, "formation_energy_eV_per_atom": -0.673, "structure_is_from": "the Materials Project"}, {"formula": "RbH", "space_group": "Fm-3m", "share_of_atoms": 0.5, "formation_energy_eV_per_atom": -0.257, "structure_is_from": "the Materials Project"}], "energy_above_that_mixture_meV_per_atom": 6}, "structure": {"cell": {"a": 4.498, "c": 23.778}, "sites": [["Rb", "2a", 0, 0, 0], ["Rb", "4e", 0, 0, 0.1862], ["Ca", "4e", 0, 0, 0.4045], ["H", "2b", 0, 0, 0.5], ["H", "4e", 0, 0, 0.3081], ["H", "8g", 0, 0.5, 0.0949]], "relaxed_in": "r²SCAN", "before_relaxation": {"source": "a calculated one, made by putting other elements into a structure from the Materials Project or the Crystallography Open Database and relaxing it with the learned potential PET-OMat", "space_group": "I4/mmm", "cell": {"a": 4.527, "c": 23.889}, "sites": [["Rb", "2a", 0, 0, 0], ["Rb", "4e", 0, 0, 0.1865], ["Ca", "4e", 0, 0, 0.4043], ["H", "2b", 0, 0, 0.5], ["H", "4e", 0, 0, 0.308], ["H", "8g", 0, 0.5, 0.0956]]}}, "notes_on_the_results": {"notes": ["Through its 6 H, Ca shares corners with 5 Ca (Ca–H–Ca 179 to 180°). That count leaves out Rb.", "The relaxed crystal is itself among the listed phases, one from Alexandria.", "No moments survive from a start with parallel spins.", "The band gap is direct, at the zone-boundary point k = (0.5, 0, 0.5). The valence bands are as high at a point near k = (0.44, 0, 0.94), to within 0.01 eV. Here k is in the reciprocal axes of the conventional cell."]}, "run_times": {"relaxation_and_ground_state": ["The learned potential PET-MAD, first guess at the structure, which DFT may not use (12 atoms): 10 s on 4 vCPUs (AMD EPYC).", "r²SCAN single point, 2 runs (12 atoms): 8 s (49 k-points, spin-polarised) and 8 s (243 k-points) on 4 vCPUs (Intel Xeon).", "r²SCAN relaxation (12 atoms, 49 k-points, 4 steps): 9 s on 4 vCPUs (Intel Xeon).", "r²SCAN single point with band energies, 3 runs (12 atoms, 49 k-points): from 7 s (bands at 20 k-points) to 17 s (bands at 50 k-points) on 4 vCPUs (Intel Xeon), summing to 31 s.", "Together these used 4.4 vCPU-minutes."]}}